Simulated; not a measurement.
{"formula": "RbFeSeS", "space_group": "Immm", "property": "magnetic ground state among collinear orders", "method": {"name": "r²SCAN+rVV10", "program": "dft", "known_error": "On insulators without a U in our tests, it told rightly whether a magnet has a net moment or is an antiferromagnet in 124 of 135, missed measured ordered moments by 0.4 μB on average, and gave an order to 9 of 22 that really have none. Its competing phases and elements may have used any of our builds. Put on one zero, their energies agreed within 0.13 meV per atom in nine of ten, but about one magnetic run in fifty ended in another state."}, "notes": ["The moments are spins alone, and a site's is that within a sphere whose radius is about 0.4 of its atom's shortest bond.", "Without a U, the gap in r²SCAN+rVV10 of a compound with moments on an open d shell can be several times too narrow."], "caution": "Some of these results are doubtful; see the notes after them.", "structure": {"cell": {"a": 5.487, "b": 6.958, "c": 11.582}, "sites": [["Rb", "4i", 0, 0, 0.3353], ["Fe", "4e", 0.2436, 0, 0], ["Se", "4j", 0.5, 0, 0.1643], ["S", "4g", 0, 0.2534, 0]], "relaxed_in": "r²SCAN+rVV10", "starting_structure": "a calculated one from the Open Quantum Materials Database"}, "values": {"magnetic_order": "antiferromagnetic", "kind_of_order_is_decided_in_this_method": true, "net_moment_μB_per_formula_unit": 0.0, "site_moments_μB": {"Fe": [3.23, -3.23]}, "list_of_orders": [{"order": "the ground state's order (spins opposed in all of the Fe–Fe pairs at 2.64 Å, all at 6.72 Å and none at 6.87 Å)", "energy_meV_per_magnetic_atom": -538}, {"order": "spins opposed in all of the Fe–Fe pairs at 2.64 Å, 3/4 at 6.72 Å and half at 6.87 Å", "energy_meV_per_magnetic_atom": -537}, {"order": "spins opposed in all of the Fe–Fe pairs at 2.64 Å, half at 6.72 Å and all at 6.87 Å", "energy_meV_per_magnetic_atom": -536}, {"order": "spins opposed in all of the Fe–Fe pairs at 2.64 Å, half at 6.72 Å and none at 6.87 Å", "energy_meV_per_magnetic_atom": -534}, {"order": "parallel spins", "energy_meV_per_magnetic_atom": 0}]}, "ground_state": {"method": "r²SCAN+rVV10", "program": "dft", "energy_above_hull_meV_per_atom": 20}, "notes_on_the_results": {"notes": ["By their coarse meshes of k-points, the list's energies can be several meV off.", "Spins are opposed in all of the Fe–Fe pairs at 2.67 Å and in all at 2.81 Å. The spins form alternating (101) layers, 2.5 Å apart.", "This is the lowest state found from 16 collinear starts. The list's distances and energies, per Fe, are from rougher runs with fewer k-points, on the structure relaxed from parallel spins. With the two compared states relaxed and with the full k-points, this state lies 551 meV per Fe below parallel spins. The list leaves out further states, from −532 up. In the list, the state at 0 is a metal.", "Parallel spins stay a metal, where this order has a gap. They may have missed a filling of the orbitals that would give them one too, so the difference between the two may not be a coupling of the spins."]}}